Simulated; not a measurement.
{"formula": "Ag2Cu3F8", "space_group": "C2/m", "property": "dielectric response", "method": {"name": "r²SCAN finite displacements for the vibrations and the Born charges, by forces and Berry phases, and HSE06 perturbation theory for the electronic permittivity, at 0 K, in its magnetic order", "program": "dft", "known_error": "In our tests of this method on magnetic insulators in which HSE06 gave a value, most of them with a U, the electronic permittivity was typically 5% from the measured one (12 crystals, whose mean errors reached 10%), and the static one typically 7% (15, many measured at room temperature, whose mean errors reached 21%)."}, "notes": ["Perturbation theory here doesn't take r²SCAN with spin, so the electronic permittivity is HSE06's, on the same structure.", "The indices and the reflectance, at normal incidence, hold well below the gap and above the vibrations, and the polarisability is by Clausius and Mossotti's relation. A single permittivity is a mean over directions, and the single index and the reflectance follow from the mean electronic permittivity. The principal indices are listed lowest first, and the birefringence is their spread.", "Tensors have x along a and y in the plane of a and b, and a Born tensor is that of the atom at its site's listed position, with a row for each direction of the field. An element's sites are numbered in the structure's order.", "The listed frequencies are harmonic, at Γ and transverse, with each degenerate set given once. Stability away from Γ wasn't calculated.", "The remaining notes are on the crystal's structure and ground state.", "r²SCAN can choose the wrong magnetic order, or give one to a crystal that really has none."], "caution": "Some of these results are doubtful; see the notes after them.", "structure": {"cell": {"a": 10.595, "b": 5.865, "c": 5.762, "beta": 95.92}, "sites": [["Ag", "4i", 0.2774, 0, 0.9935], ["Cu", "2a", 0, 0, 0], ["Cu", "4h", 0, 0.2513, 0.5], ["F", "4i", 0.1025, 0, 0.6411], ["F", "4i", 0.3963, 0, 0.371], ["F", "8j", 0.0987, 0.2246, 0.1708]], "relaxed_in": "r²SCAN", "starting_structure": "a calculated one from the Alexandria database"}, "values": {"static_permittivity": 6.58, "electronic_permittivity": 2.55, "ionic_permittivity": 4.04, "refractive_index": 1.6, "principal_refractive_indices": [1.547, 1.592, 1.647], "birefringence": 0.1, "reflectance_below_the_gap": 0.053, "electronic_polarisability_Å3_per_formula_unit": 14.5, "static_permittivity_tensor": [[6.01, 0, -0.52], [0, 7.27, 0], [-0.52, 0, 6.47]], "electronic_permittivity_tensor": [[2.49, 0, 0.07], [0, 2.71, 0], [0.07, 0, 2.44]], "born_charges_e": [{"site": "Ag", "mean": 1.34, "tensor": [[1.56, 0, -0.08], [0, 1.29, 0], [-0.08, 0, 1.17]]}, {"site": "Cu1", "mean": 1.84, "tensor": [[1.75, 0, 0.7], [0, 2.02, 0], [0.36, 0, 1.74]]}, {"site": "Cu2", "mean": 2.07, "tensor": [[1.48, 0, -0.18], [0, 2.78, 0], [-0.06, 0, 1.94]]}, {"site": "F1", "mean": -1.1, "tensor": [[-0.82, 0, -0.1], [0, -1.36, 0], [-0.2, 0, -1.13]]}, {"site": "F2", "mean": -1.02, "tensor": [[-0.78, 0, -0.23], [0, -1.43, 0], [-0.26, 0, -0.85]]}, {"site": "F3", "mean": -1.1, "tensor": [[-1.16, -0.29, 0.12], [-0.28, -1.14, -0.25], [0.21, -0.15, -1.0]]}], "infrared_active_frequencies_cm-1": [49, 63, 94, 95, 133, 167, 169, 190, 197, 220, 231, 250, 312, 387, 422, 434, 466, 488], "permittivity_that_each_adds": [0.43, 0.32, 0.43, 0.45, 0.07, 0.02, 0.02, 1.13, 0.0, 0.12, 0.1, 0.14, 0.06, 0.31, 0.13, 0.16, 0.08, 0.08], "other_optical_frequencies_cm-1": [48, 61, 73, 89, 91, 132, 144, 165, 194, 215, 235, 261, 281, 333, 397, 417, 463, 467], "highest_polar_longitudinal_frequency_cm-1": 528}, "ground_state": {"method": "r²SCAN", "program": "dft", "energy_above_hull_meV_per_atom": 66, "magnetic_order": "ferromagnetic", "kind_of_order_is_decided_in_this_method": false}, "notes_on_the_results": {"notes": ["Of the 4.04 that the ions add to the mean permittivity, 1.13 comes from the vibration at 190 cm⁻¹ (kinetic energy 63% F and 37% Cu), 0.45 from that at 95 cm⁻¹ (54% F and 38% Cu) and 0.43 from that at 49 cm⁻¹ (47% Ag, 33% Cu and 20% F). The polar vibrations' mean frequency, weighted by what each adds and taken over inverse squares, is 100 cm⁻¹.", "The lowest optical vibration's kinetic energy is 78% F and 18% Ag, and the highest one's 68% F and 32% Cu.", "Where the gap without exact exchange is narrow or closed, as it is here, HSE06's electronic permittivity can be far off.", "The structure's symmetry forbids piezoelectricity.", "For comparison, the crystal was relaxed again and calculated wholly in PBEsol, with a U of 7 eV on Cu. Its volume there is 0.6% larger. Its gap on the k-mesh is then 1.16 eV. That gives a mean electronic permittivity of 3.12 and a static one of 6.53, with the lowest vibration at 49 cm⁻¹. That relaxation, and any run in PBEsol with phonons or Berry phases, count in this record's times, but not in its values.", "The remaining notes are on the crystal's structure and ground state.", "The magnetic order is undecided, since the lowest states are too close to rank with confidence.", "The gap depends on the order: in r²SCAN and on the same k-points, another state, with opposed spins and no net moment, has a gap that is 0.10 eV wider.", "Without a U, the gap in r²SCAN of a compound with moments on an open d shell can be several times too narrow."]}, "run_times": {"this_property": ["r²SCAN finite-difference Γ-point phonons with their ground state (13 atoms, 135 k-points, spin-polarised): 5.9 min on 16 vCPUs (Intel Xeon).", "r²SCAN single point with Berry-phase polarisation, 24 runs (13 atoms, 7×7×7 k-mesh, spin-polarised): 13 s to 2.2 min each on 16 vCPUs, summing to 28 min.", "HSE06 single point (13 atoms, 48 k-points, spin-polarised): 71 s on 16 vCPUs (Intel Xeon).", "HSE06 DFPT permittivity and Born charges with their ground state (13 atoms, 48 k-points, further k-points of its own for the field's response, spin-polarised): 4.9 min on 32 vCPUs (Intel Xeon).", "PBEsol+U single point, 4 runs (13 atoms, spin-polarised): from 9 s to 16 s (both of those: 50 k-points) on 4 vCPUs (Intel Xeon), summing to 44 s.", "PBEsol+U search for the lowest filling of the orbitals, 2 runs (13 atoms, 18 k-points, spin-polarised, light settings): 12 to 54 s each on 4 vCPUs (Intel Xeon).", "PBEsol+U relaxation, 3 runs (13 atoms, spin-polarised): from 10 s (50 k-points, 4 steps) to 18 s (50 k-points, 13 steps) on 16 vCPUs (Intel Xeon), summing to 45 s.", "PBEsol+U single point with band energies, 3 runs (13 atoms, 216 k-points, spin-polarised): from 11 s (bands at 118 k-points) to 15 s (bands at 15 k-points) on 16 vCPUs, summing to 38 s.", "PBEsol+U DFPT Γ-point phonons, permittivity and Born charges with their ground state (13 atoms, 135 k-points, further k-points of its own for the field's response, spin-polarised): 4.2 min on 16 vCPUs (Intel Xeon).", "Together these used 13 vCPU-hours."]}}